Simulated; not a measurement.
{"formula": "RbAlF4", "space_group": "P4/mbm", "property": "Seebeck coefficient against doping and temperature", "of": {"carriers": "holes"}, "method": {"name": "Boltzmann equation at a constant relaxation time, on r²SCAN's bands with spin–orbit coupling", "program": "The DFT code and BoltzTraP2 26.3.1", "known_error": "In our only tests with gaps over 1 eV in r²SCAN, on three oxides and TiCoSb, whose gaps reach 2.2 eV, it fell short of all 14 measured coefficients, typically by a third."}, "notes": ["BoltzTraP2 interpolated the bands from 125 k-points that symmetry leaves distinct, and misses further points near the edges by about 1 meV.", "Each mass is that of one parabolic band with as many holes and the same conductivity or Seebeck coefficient.", "The values without an axis are for grains of all orientations side by side.", "While one sign of carrier conducts, the coefficient depends on how the relaxation time changes with energy, and not on its length. The second set of values has scattering in proportion to the density of states, which in doped crystals missed measurements by more, nearly always falling short, and sometimes had the wrong sign.", "Doping only moves the Fermi level in the static crystal's bands, which is crude at 10²¹ per cm³. Phonon drag and polarons are left out, and whether the crystal can be so doped or so heated isn't calculated.", "The remaining notes are on the crystal's structure and ground state.", "The gap of a halide in r²SCAN is typically 25 to 35% too narrow, by our tests."], "caution": "Some of these results are doubtful; see the notes after them.", "values": {"net_doping_per_cm3": [1e+18, 1e+19, 1e+20, 1e+21], "seebeck_coefficient_microvolt_per_K": {"300 K": [796, 598, 401, 212], "600 K": [870, 671, 473, 276], "900 K": [900, 702, 503, 305]}, "seebeck_coefficient_with_scattering_by_density_of_states_microvolt_per_K": {"300 K": [709, 511, 316, 146], "600 K": [838, 640, 443, 254], "900 K": [895, 696, 498, 303]}, "seebeck_coefficient_by_axis_microvolt_per_K": {"a": {"300 K": [802, 604, 407, 220], "600 K": [880, 682, 484, 287], "900 K": [910, 712, 514, 315]}, "c": {"300 K": [783, 585, 387, 195], "600 K": [839, 641, 442, 244], "900 K": [864, 665, 467, 268]}}, "conductivity_over_relaxation_time_1e18_per_ohm_m_s": {"300 K": [0.0052, 0.052, 0.51, 4.8], "600 K": [0.0039, 0.039, 0.39, 3.7], "900 K": [0.0032, 0.032, 0.32, 3.2]}, "conductivity_over_relaxation_time_by_axis_1e18_per_ohm_m_s": {"a": {"300 K": [0.0053, 0.053, 0.53, 5.0], "600 K": [0.0043, 0.043, 0.43, 4.2], "900 K": [0.0038, 0.038, 0.38, 3.7]}, "c": {"300 K": [0.0048, 0.048, 0.48, 4.4], "600 K": [0.003, 0.03, 0.3, 2.8], "900 K": [0.0022, 0.022, 0.22, 2.1]}}, "fermi_level_below_the_valence_band_top_eV": {"300 K": [-0.17, -0.11, -0.05, 0.02], "600 K": [-0.41, -0.29, -0.17, -0.04], "900 K": [-0.66, -0.48, -0.3, -0.12]}, "conductivity_mass_in_electron_masses": {"300 K": [5.5, 5.5, 5.5, 5.8], "600 K": [7.3, 7.3, 7.3, 7.5], "900 K": [8.7, 8.7, 8.7, 8.9]}, "seebeck_mass_in_electron_masses": {"300 K": [10, 10, 10, 11], "600 K": [9.2, 9.2, 9.2, 9.0], "900 K": [7.8, 7.8, 7.7, 7.6]}, "highest_power_factor_over_relaxation_time_1e10_W_per_m_K2_s": {"300 K": 22, "600 K": 28, "900 K": 30}, "doping_at_that_power_factor_per_cm3": {"300 K": 1e+21, "600 K": 1e+21, "900 K": 1e+21}, "seebeck_coefficient_at_that_power_factor_microvolt_per_K": {"300 K": 212, "600 K": 276, "900 K": 305}, "gap_of_these_bands_eV": 8.19}, "structure": {"cell": {"a": 5.112, "c": 6.287}, "sites": [["Rb", "2c", 0, 0.5, 0.5], ["Al", "2a", 0, 0, 0], ["F", "4e", 0, 0, 0.2804], ["F", "4g", 0.2054, 0.7054, 0]], "relaxed_in": "r²SCAN", "starting_structure": "a measured one from the Crystallography Open Database"}, "ground_state": {"method": "r²SCAN", "program": "dft", "energy_above_hull_meV_per_atom": 0, "magnetic_order": "none"}, "notes_on_the_results": {"notes": ["The holes are so heavy that they may hop rather than move in bands, which the calculation assumes.", "The bands have a gap of 8.19 eV, against a gap of 8.19 eV without spin–orbit coupling.", "Within 0.3 eV of their top, the valence bands have maxima at Z (one valley, shared by 2 bands) and at M (one valley, shared by 2 bands, 0.02 eV lower). Valleys with a barrier of under 15 meV between them count as one.", "The highest power factor is sought among the dopings of 10¹⁷ to 10²¹ per cm³ that give the coefficient the carriers' own sign, and leave the Fermi level within 0.5 eV of the gap. At 300, 600 and 900 K it is still rising at one of those limits."]}, "run_times": {"this_property": ["r²SCAN+SOC single point with band energies, 3 runs (12 atoms, 64 k-points): from 4 s (bands at 17 k-points) to 17 s (bands at 112 k-points) on 16 vCPUs (AMD EPYC), summing to 27 s.", "BoltzTraP2, band interpolation and Boltzmann transport (12 atoms, 13 bands, 125 irreducible k-points): 7 s on 4 vCPUs (AMD EPYC).", "BoltzTraP2, band interpolation and search for valleys (12 atoms, 13 bands, 125 irreducible k-points): 3 s on 4 vCPUs (AMD EPYC).", "Together these used 7.9 vCPU-minutes."]}}